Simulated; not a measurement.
{"formula": "KNaSn2I6", "space_group": "R3", "property": "Mössbauer parameters", "of": {"nucleus": "119Sn"}, "method": {"name": "r²SCAN+rVV10", "program": "dft", "known_error": "In our tests its isomer shifts missed 27 measured ones by 0.12 mm/s on average, and its splittings were typically a quarter off, and too large for tin(II)."}, "notes": ["The parameters are for atoms at rest. Velocities are for the γ ray of 23.87 keV. The splitting has the sign of eQVzz, for the excited level's tabulated quadrupole moment Q of −132 mb (Stone, IAEA, INDC(NDS)-0833, 2021). A site's number counts its element's sites in the structure's order.", "The isomer shift is against CaSnO₃ or SnO₂, from the density at the nucleus by a straight line that is fitted to the measured shifts of 27 sites. How well it ranks similar crystals hasn't been tested.", "Spin–orbit coupling is left out, which can move the gradients at and beside Sn and I. In our tests it moved some heavy elements' by next to nothing, and Bi's in Bi₂Se₃ by over half.", "The remaining notes are on the crystal's structure and ground state.", "The gap of a halide in r²SCAN+rVV10 is typically 25 to 35% too narrow, by our tests.", "With spin–orbit coupling a gap in r²SCAN+rVV10 is usually too narrow, so it needn't be nearer the real one than the gap without."], "values": {"sites": {"Sn1": {"isomer_shift_mm_per_s": 3.96, "quadrupole_splitting_mm_per_s": -0.03, "Vzz_1e21_V_per_m2": 0.35, "asymmetry": 0, "Vzz_axis": "along c"}, "Sn2": {"isomer_shift_mm_per_s": 3.95, "quadrupole_splitting_mm_per_s": -0.01, "Vzz_1e21_V_per_m2": 0.109, "asymmetry": 0, "Vzz_axis": "along c"}}, "mean_isomer_shift_mm_per_s": 3.95}, "structure": {"cell": {"a": 8.119, "c": 21.912}, "sites": [["K", "3a", 0, 0, 0], ["Na", "3a", 0, 0, 0.4917], ["Sn", "3a", 0, 0, 0.2991], ["Sn", "3a", 0, 0, 0.8048], ["I", "9b", 0.0016, 0.3505, 0.5586], ["I", "9b", 0.0094, 0.6199, 0.0617]], "relaxed_in": "r²SCAN+rVV10", "starting_structure": "a calculated one from the Alexandria database"}, "ground_state": {"method": "r²SCAN+rVV10", "program": "dft", "energy_above_hull_meV_per_atom": 37, "magnetic_order": "none"}, "notes_on_the_results": {"notes": ["By Löwdin's projections, Sn1's valence shell holds 1.94 s and 1.68 p electrons, of which the p orbital along the axis of Vzz holds 0.56 electrons, and the two across it 0.56 each on average; Sn2's valence shell holds 1.94 s and 1.69 p electrons, of which the p orbital along the axis of Vzz holds 0.57 electrons, and the two across it 0.56 each on average. These counts move charge from anions to cations, so they compare only between sites with like neighbours, and to about 0.03 electron. In our tests an imbalance of under 0.2 electron followed the gradient poorly. In a few test crystals an s electron was worth about +3.6 mm/s of shift, and a p electron −0.4."]}, "run_times": {"this_property": ["r²SCAN+rVV10 single point with electric field gradients (10 atoms, 100 k-points): 43 s on 4 vCPUs (Intel Xeon).", "r²SCAN+rVV10 single point (10 atoms, 100 k-points): 56 s on 4 vCPUs (Intel Xeon).", "Together these used 6.6 vCPU-minutes."]}}